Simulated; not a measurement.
{"formula": "C18H12N2S2", "space_group": "C2", "property": "orbital make-up of the electronic states", "method": {"name": "r²SCAN+rVV10, with Löwdin's projections of the states", "program": "our DFT code", "known_error": "In our tests on 61 crystals, our DFT code and VASP agreed within 0.05 eV on a centre and 1 point on a share nine times in ten, but another choice of orbitals often changes a share by 10 to 60% of itself, and typically moves a centre by 0.1 eV, or by 0.3 for an early metal's d and 0.7 for a metal's p."}, "notes": ["Our DFT code projects the states on free atoms' orbitals, made orthogonal by Löwdin's method, and our own script averages over energy, so counts and shares are approximate.", "A shell's centre is the mean energy of the middle 80% of its filled states, over all its element's atoms, and its marks are the means around their 10% and 90% points. Its count includes its share of the bonds, so a formally empty shell has one too.", "What a shell has below the lowest energy that is counted, as in the 2s bands of N, O and F, is left out, so its count can be short.", "Energies are from the valence-band top, and states are counted down to −12 eV. A shell may have gaps between its marks, so its centre is a mean and needn't be a level. Weight in a distant band can pull a mark far out, and the centre too.", "The shares of the highest filled and the lowest empty state are means over any states that are degenerate with them. Those within 0.3 eV can differ, since a flatter band nearby can outweigh that state.", "The rest of the states lies in shells that aren't named, such as most elements' outer s, or in no orbital, as between the atoms.", "The remaining notes are on the crystal's structure and ground state.", "In a crystal of molecules, the gap in r²SCAN+rVV10 was typically 35 to 45% narrower than by G₀W₀ in our tests."], "values": {"filled_shells": {"C 2p": {"electrons_per_atom": 2.8, "centre_eV": -4.54, "lower_mark_eV": -9.4, "upper_mark_eV": -0.8}, "H 1s": {"electrons_per_atom": 0.7, "centre_eV": -5.6, "lower_mark_eV": -9.6, "upper_mark_eV": -2.8}, "N 2p": {"electrons_per_atom": 3.5, "centre_eV": -3.53, "lower_mark_eV": -8.0, "upper_mark_eV": -1.2}, "S 3p": {"electrons_per_atom": 3.5, "centre_eV": -3.56, "lower_mark_eV": -7.9, "upper_mark_eV": -0.8}}, "shares_within_0.3_eV_of_the_valence_band_top_percent": {"C 2p": 83, "S 3p": 11, "N 2p": 4, "the rest": 1}, "shares_within_0.3_eV_of_the_conduction_band_bottom_percent": {"C 2p": 57, "S 3p": 19, "N 2p": 16, "H 1s": 1, "the rest": 7}, "shares_of_the_highest_filled_state_percent": {"C 2p": 84, "S 3p": 10, "N 2p": 4, "the rest": 1}, "shares_of_the_lowest_empty_state_percent": {"C 2p": 57, "S 3p": 18, "N 2p": 15, "H 1s": 1, "the rest": 9}}, "structure": {"cell": {"a": 17.733, "b": 5.827, "c": 7.79, "beta": 115.17}, "sites": [["C", "4c", 0.0396, -0.0042, 0.4931], ["C", "4c", 0.0913, 0.2849, 0.8667], ["C", "4c", 0.1067, 0.4528, 0.0042], ["C", "4c", 0.1097, 0.1313, 0.5859], ["C", "4c", 0.1228, 0.3075, 0.7305], ["C", "4c", 0.1535, 0.6461, 0.008], ["C", "4c", 0.1716, 0.5, 0.7386], ["C", "4c", 0.1713, 0.0714, 0.5223], ["C", "4c", 0.1865, 0.6677, 0.8757], ["H", "4c", 0.0564, 0.133, 0.8682], ["H", "4c", 0.0823, 0.431, 0.1096], ["H", "4c", 0.1651, 0.7774, 0.1148], ["H", "4c", 0.1979, 0.5184, 0.6367], ["H", "4c", 0.2245, 0.8153, 0.8804], ["H", "4c", 0.2323, 0.1517, 0.5732], ["N", "4c", 0.1528, 0.9056, 0.3957], ["S", "4c", 0.0582, 0.8117, 0.3438]], "relaxed_in": "r²SCAN+rVV10", "starting_structure": "a measured one from the Crystallography Open Database"}, "ground_state": {"method": "r²SCAN+rVV10", "program": "our DFT code", "energy_above_hull_meV_per_atom": 232, "magnetic_order": "none"}, "run_times": {"this_property": ["Our DFT code, r²SCAN+rVV10 single point with density of states (34 atoms, 100 k-points, 800-point k-mesh for the density of states): 93 s on 16 vCPUs (AMD EPYC)."]}}